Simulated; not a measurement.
{"formula": "CuWO4", "space_group": "P-1", "property": "barrier to an ion's migration", "of": {"ion": "Cu", "charge": 2, "mechanism": "vacancy", "path": "the easiest"}, "method": {"name": "HSE06 in a supercell, on paths from nudged elastic bands in the learned potential PET-OMat", "program": "The DFT code, with UPET 0.3.1 and ASE 3.30 for the paths", "known_error": "In our tests on 21 barriers of charged defects in insulators, nearly all of them vacancies, HSE06 missed the measured one by 0.16 eV on average and was too low in 17, where r²SCAN missed by 0.13 eV; none of those tests was on a magnet."}, "notes": ["The barrier is the least energy, above the lowest form of one isolated vacancy, at which the hops that were found join into an endless path. The energy to make the vacancy, its binding to other defects, and zero-point motion are left out.", "The potential's own figures and the size corrections come from structures that the learned potential PET-OMat relaxed and DFT didn't. The potential was trained on PBE, and has no notion of charge.", "Each energy has its own size correction, for the strain between the defect and its periodic copies, which the potential finds in a cell of 288 atoms. By a sum over point charges, the charge's interaction with its copies makes the barrier too high by about 1.1 eV divided by the static permittivity, which wasn't calculated.", "HSE06 samples the supercell's whole zone with one special k-point.", "The limiting hop is that of DFT's path, and needn't be the one that sets the potential's own barrier.", "The search follows a limited number of forms and hops, and can miss a lower path.", "Fixed settings of the search for hops, unless a run says otherwise: BFGS relaxes the defect's forms to 0.015 eV/Å or for 150 steps, whichever comes first. Each hop is first relaxed halfway along, in up to 5 of the roomiest ways past the atoms in between. Only hops that may bear on a barrier, and a few more, get a band, by one of those ways. Another way gets one only if its middle lies below that band's top, so a lower way can be missed. A band starts with 5 to 9 images between its ends, and has springs of 1 eV/Å² and the improved tangent. FIRE moves it to 0.3 eV/Å or for 25 steps, and then, with its top image climbing and looser limits for the others, to 0.04 eV/Å or for 80 steps. A band that passes a resting place is split there. A top image that hasn't settled is then moved on its own, by BFGS. A hop is given up if its ends relax to other places, if over 0.12 eV/Å is left on its top image, or if an atom jumps over 2.2 Å between images. In a larger cell BFGS relaxes each form and saddle to 0.01 eV/Å or for 110 steps, with a saddle kept from moving along its unstable mode, or along its band if none is found. It counts as lost there if its fastest atom's distance to one of its 4 nearest neighbours changes by over 0.3 Å. Any band still running 120 minutes into the search is stopped, and so is any relaxation at 180 minutes.", "Fixed settings of the denser bands in PET-OMat: up to 12 hops that still have no saddle, and may decide the easiest path or the barrier that was asked for, get such bands from two starts, and keep the lower. Those have 7 to 35 images between their ends, whatever number the run has set, and springs of 5 eV/Å². FIRE moves them whole for up to 250 steps, and only then do their top images climb, by BFGS. They are given up 220 minutes into the search, and in this potential the search's other two limits on time are 180 minutes longer than usual.", "Fixed settings of DFT's correction of a hop: it takes up to 10 quasi-Newton steps, which start from the potential's force constants and move no atom over 0.2 Å. They end once the next is predicted to change the energy by under 0.02 eV, or 0.06 after the last that is allowed, and that change is added. A saddle whose first forces reach 0.15 eV/Å (rms) is also tested by a step off it, if any step is left. HSE06 takes its own such steps after the semilocal functional's, from that one's geometry and force constants wherever it has settled the cell.", "The values leave out spin–orbit coupling.", "The remaining notes are on the crystal's structure and ground state.", "r²SCAN can choose the wrong magnetic order, or give one to a crystal that really has none."], "caution": "Some of these results are doubtful; see the notes after them.", "structure": {"cell": {"a": 4.72, "b": 4.874, "c": 5.874, "alpha": 87.78, "beta": 82.03, "gamma": 86.96}, "sites": [["Cu", "2i", 0.0065, 0.2476, 0.3447], ["W", "2i", 0.4779, 0.2551, 0.8279], ["O", "2i", 0.2348, 0.9036, 0.3806], ["O", "2i", 0.2491, 0.4297, 0.649], ["O", "2i", 0.2832, 0.9485, 0.911], ["O", "2i", 0.2858, 0.4289, 0.1206]], "relaxed_in": "r²SCAN", "starting_structure": "a measured one from the Crystallography Open Database"}, "values": {"barrier_eV": 1.41, "path_crosses_the_crystal": "along c", "hops_calculated_in_DFT": [{"between": "two Cu sites", "length_Å": 4.66, "saddle_above_the_lowest_form_eV": 1.41}, {"between": "two Cu sites", "length_Å": 2.97, "saddle_above_the_lowest_form_eV": 1.61}, {"between": "two Cu sites", "length_Å": 4.72, "direction": "along a", "saddle_above_the_lowest_form_eV": 1.77}], "neighbours_of_the_moving_ion": {"at_the_limiting_saddle": "4 O at 1.82 to 2.09 Å", "nearest_other_atom_there": "O at 2.65 Å", "nearest_O_there_had_they_not_moved": "1.62 to 2.04 Å", "nearest_O_when_it_is_on_its_lattice_site": "4 at 1.93 to 1.98 Å"}, "size_correction_in_the_barrier_eV": -0.05, "by_the_learned_potential_alone": {"barrier_eV": 1.6, "energies_along_the_limiting_hop_without_size_correction_eV": [0.0, 0.39, 0.9, 1.67, 1.39, 1.23, 1.41, 1.65, 0.92, 0.43, 0.01], "limiting_hop_bows_by_Å": 0.5}}, "ground_state": {"method": "r²SCAN", "program": "dft", "energy_above_hull_meV_per_atom": 4, "magnetic_order": "antiferromagnetic"}, "notes_on_the_results": {"notes": ["Those differ slightly, which adds to the error of any difference between the runs, and can by itself fail a check.", "The supercell has 96 atoms and repeats every 10.4 Å, with the crystal's lattice held. The vacancy is made by removing Cu²⁺, against a uniform background charge, so no polaron goes with it. The lattice is r²SCAN's, and HSE06's own could give another barrier. The potential has no notion of charge, so its own energies may be those of another charge.", "The path also needs 1 other kind of hop, with a lower saddle, which this calculation left to the potential.", "In the potential, and before any correction for the cell's size, the limiting hop has a resting place on the way, 0.43 eV below the saddle.", "For comparison, r²SCAN by the DFT code puts the limiting saddle 1.43 eV above the same form of the vacancy, with the same correction for the cell's size, where HSE06 has 1.41.", "The supercell's net moment is 1.0 μB with the vacancy at rest, and 1.0 at the saddle, where the moving Cu has 0.7. Each was started from one pattern of spins, and other states of the spins or orbitals, which weren't searched, could shift the barrier. Hops that differ only in the spins of their two sites count as one, so another of them may be lower.", "On the vacancy as r²SCAN had relaxed it, HSE06 found forces of 0.47 eV/Å (rms), and took 2 steps, which moved atoms by up to 0.03 Å. On the saddle as r²SCAN had relaxed it, HSE06 found forces of 0.48 eV/Å (rms), and took 2 steps, which moved atoms by up to 0.03 Å.", "Of 13 candidate hops, the potential has a finished band for 6. With no correction for the cell's size, it has the limiting hop's top at 1.67 eV. The lowest hops that this calculation left to the potential are one of 3.11 Å, with its top at 0.69 eV; one of 4.87 Å along b, at 2.56 eV; one of 5.87 Å along c, at 2.77 eV. Those with no finished band include one of 4.80 Å, whose roughly relaxed middle lies at 2.77 eV.", "HSE06's barrier was sought only for the easiest path. In the semilocal functional, the easiest path takes 1.43 eV, and joining hops into one network in all three directions takes 1.77 eV, by a calculation that rests partly on structures which only the potential relaxed.", "For such a defect a potential can be much farther from DFT than for a simple ion in a salt. To the potential this lattice is squeezed, with a mean pressure of 7.0 GPa, which can shift its own values. PET-OMat learned the oxides and fluorides of W with a Hubbard U. PET-OMat takes no spins as input, and learned mostly from parallel ones.", "In the supercell the potential has 1.72 eV for the saddle that limits its own easiest path, and on the same structures, with no atom moved, a second potential, MACE-MPA-0, has 1.40 eV.", "The remaining notes are on the crystal's structure and ground state.", "Without a U, the gap in r²SCAN of a compound with moments on an open d shell can be several times too narrow."]}, "run_times": {"this_property": ["PBEsol+U single point, 2 runs (24 atoms, 12 k-points, spin-polarised): 6 to 7 s each on 4 vCPUs (AMD EPYC).", "PBEsol+U search for the lowest filling of the orbitals (24 atoms, 12 k-points, spin-polarised, light settings): 6 s on 4 vCPUs (AMD EPYC).", "HSE06 single point, 15 runs (spin-polarised): from 2.2 min (24 atoms, 12 k-points) to 38 min (95 atoms, 1 k-point, charged cell) on 16 vCPUs (AMD EPYC), summing to 5.0 h.", "r²SCAN single point (24 atoms, 12 k-points, spin-polarised): 15 s on 4 vCPUs (AMD EPYC).", "r²SCAN single point, 18 runs (95 atoms, 1 k-point, spin-polarised, charged cell): 22 to 34 s each on 16 vCPUs (AMD EPYC), summing to 7.9 min.", "The learned potential PET-OMat, relaxations and nudged elastic bands for a vacancy's hops, then single points of the smaller cell in MACE-MPA-0 (95 atoms, at least 6 paths, minima and saddles relaxed again with 287 atoms): 15 min on 16 vCPUs (AMD EPYC).", "The learned potential PET-OMat, finite-difference Hessian to precondition DFT's steps, 4 runs (95 atoms): 51 to 81 s each on 4 vCPUs, summing to 4.6 min.", "HSE06 single point (95 atoms, 1 k-point, spin-polarised, charged cell): 2.9 min on 16 vCPUs (AMD EPYC).", "Together these used 88 vCPU-hours."]}}